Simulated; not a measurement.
{"formula": "La10OSe14", "space_group": "I4_1/acd", "property": "the band gap in the modified Becke–Johnson potential, a semilocal stand-in for a hybrid", "method": {"name": "the mBJ potential, starting from the crystal as relaxed in r²SCAN+rVV10", "program": "VASP 6.6.1", "run_in": "mBJ", "in_general": "Tran and Blaha's potential (2009) is made for gaps. It is self-consistent on the ground state's structure and magnetic order, without spin–orbit coupling. In our tests against measured gaps, it erred by 0.2 eV without bias for 29 common s–p semiconductors, where r²SCAN was 0.55 too low. mBJ averaged 0.7 too low for wide-gap insulators, 0.4 for empty d shells and 1.3 for copper(I). Open d shells can be far off. VASP gives the potential and its levels, and our own scripts find the band edges.", "caveats": ["The authors of mBJ fitted its two parameters to the measured band gaps of 23 solids, and this crystal may have been among them."]}, "values": {"band_gap_in_mBJ_in_eV": 1.96, "excess_of_the_least_direct_gap_over_the_band_gap_in_mBJ_in_eV": 0.03}, "structure": {"origin_choice": 2, "cell": {"a": 15.925, "c": 21.052}, "sites": [["La", "16f", 0.1336, 0.3836, 0.125], ["La", "32g", 0.0049, 0.3795, 0.31], ["La", "32g", 0.1298, 0.0273, 0.0472], ["O", "8a", 0, 0.25, 0.375], ["Se", "16e", 0.3545, 0, 0.25], ["Se", "32g", 0.0223, 0.1186, 0.5013], ["Se", "32g", 0.0387, 0.0713, 0.1719], ["Se", "32g", 0.1575, 0.071, 0.9073]], "relaxed_in": "r²SCAN+rVV10", "starting_structure": "a measured one from the Crystallography Open Database"}, "notes_on_the_results": {"notes": ["Band gap in mBJ, by VASP, on the structure that r²SCAN+rVV10 gave: 1.96 eV, indirect, from Γ to a point near k = (0, 0, 0.67). At their nearest, the two edges' k-points lie 0.20 Å⁻¹ apart. The least direct gap is 1.98 eV, at Γ. Here k is in the reciprocal axes of the conventional cell.", "The potential's strength c, which follows from the cell's mean of |∇ρ|/ρ, is 1.23. Becke and Johnson's own potential has c = 1.", "Band gap in r²SCAN+rVV10 itself, by our DFT code in the ground state: 1.87 eV, indirect, from Γ to a point near k = (0, 0, 0.33)."]}, "run_times": {"this_calculation": ["VASP, mBJ ground state and band-edge search (100 atoms, 4 k-points): 7.8 h on 60 vCPUs (Intel Xeon)."]}}